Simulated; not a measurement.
{"material": "amorphous Ho₂Si₂O₇ on Si", "family": "amorphous insulators on silicon, germanium and other cubic channels", "design": {"channel": "Si", "host": "Si", "guest": "Ho", "share": 0.5, "nitrogen": 0}, "what": "one periodic stack of amorphous Ho₂Si₂O₇ and Si(001), with two interfaces", "formula": "Ho22O93Si110", "method": "A stack is periodic, with two abrupt interfaces on Si(001), and has no native oxide, interlayer, hydrogen or fixed charge. The insulator has just enough extra anions to take the electrons of the faces' cut bonds. The insulator was melted and quenched between the faces by the learned potential PET-MAD, with every mass set to 25 u, under restraints that keep the channel whole, its back bonds free of anions, the anions apart and the film unpolarised. Then r²SCAN relaxed it for up to about eight steps at one k-point, with the channel's inner planes held, and lined up the two sides by the potentials at their atoms. The insulator's edges are medians over 6 cells of the glass alone, which PET-MAD quenched and r²SCAN relaxed. They are from PBE0 with 1/ε∞ of exact exchange, in one snapshot of PET-MAD's zero-point and 300 K vibrations. The channel's edges are HSE06's at r²SCAN's lattice, with the valence edge raised as spin–orbit coupling raises r²SCAN's. The code is our DFT code, but for the channel's lattice and spin–orbit shift and the glass's ε∞, which are VASP's.", "check_against_measurements": {"summary": "This method failed its check, against internal photoemission from one group on 12 channels and photoemission from seven groups on silicon. Between channels, a change in the insulator's conduction edge over the channel's valence edge was 0.68 eV off (root mean square), where 0.5 was allowed and predicting no change gives 0.70. A change of insulator was 0.69 eV off for electrons, against 0.64, and 0.87 for holes, against 0.92. Without silica, both were about twice as far off as predicting no change. Against internal photoemission, the conduction edges of insulators other than silica lay 0.5 eV too low on silicon, on average, and 0.5 eV too high on germanium. Barriers for holes were 0.7 eV too high on average, and Al₂O₃'s and HfO₂'s on silicon 0.9 to 2.3 eV too high. Nine of the alloy channels weren't compared, SiGe among them. The channel's gap, which the barrier for electrons subtracts, is unchecked, as are the density, the permittivity and the bonds.", "properties": {}}, "known_limit": "Where our DFT code holds a lanthanide's 4f shell in the core, it uses pslibrary's PAW files with an added f projector. That projector was set by agreement with VASP, so a repeat in VASP isn't wholly independent.", "caveats": ["The potential feels no long-range field, and it sets where the ions near the interface end up, and so the interface's dipole. Melting eight pairs again in r²SCAN moved their mean barriers by up to 0.7 eV, and the standard errors leave that out.", "A stack has a gap if r²SCAN gives it over 0.3 eV at its one k-point. The others are averaged in, and the mean is unsound if they are the majority.", "The learned potential treated Ho as Y. DFT has Ho with its 4f shell in the core, so the edges leave out any 4f levels.", "By our own rule, a cell is partly crystallised if its cations' strongest Bragg peak is over half a perfect crystal's. Glassy ones have 0.15 to 0.4 of it, and some lie between.", "The hybrid's gaps of these glasses can miss those of real films by about 2 eV either way. Silica's is 9.9 eV against a measured 8.9 (Afanas'ev and Stesmans, 2000)."], "against_photoemission": "This very pair wasn't compared. In the check's Si₀.₆Hf₀.₄O₂ on Si, the insulator's conduction edge over the channel's valence edge is 0.28 eV above one group's measured value, and the barrier for holes is 1.22 eV above one group's measured value. In the check's SiO₂ on Si, the insulator's conduction edge over the channel's valence edge is 0.11 eV below the median of 3 series of measurements (whose values span 0.2 eV), and the barrier for holes is 1.13 eV above the median of 5 series of measurements (whose values span 0.5 eV). This design may miss by another amount.", "this_stack": {"electron_barrier_ev": 1.419, "hole_barrier_ev": 4.764, "r2scan_gap_at_one_k_point_ev": 1.235}, "mean_of_all_stacks": {"electron_barrier_ev": 2.072, "hole_barrier_ev": 4.111, "percent_with_a_gap": 100.0}, "partly_crystallised": false, "strongest_bragg_peak_of_the_cations": 0.169, "mean_atom_of_the_channel_faces": {"bonds_to_insulator_anions": 2.0, "bonds_to_insulator_cations": 0.0, "bonds_along_the_face": 0.0, "share_with_under_four_bonds": 0.0}, "largest_force_left_ev_angstrom": 0.087, "quench_ps": 13.8, "structure_from_learned_potential": {"lattice_angstrom": [[10.88, 0.0, 0.0], [0.0, 10.88, 0.0], [0.0, 0.0, 31.392]], "sites_fractional": [["Si", 0.0222, 0.0281, 0.4328], ["Si", 0.2297, 0.2353, 0.431], ["Si", 0.9823, 0.4918, 0.4343], ["Si", 0.2672, 0.7678, 0.4379], ["Si", 0.4684, 0.9835, 0.4349], ["Si", 0.7849, 0.2746, 0.4329], ["Si", 0.539, 0.5033, 0.4352], ["Si", 0.7218, 0.7357, 0.434], ["Si", 0.121, 0.3795, 0.3904], ["Si", 0.3723, 0.1263, 0.3893], ["Si", 0.126, 0.8738, 0.3928], ["Si", 0.3783, 0.6174, 0.3968], ["Si", 0.6363, 0.3711, 0.3879], ["Si", 0.882, 0.1292, 0.3885], ["Si", 0.6159, 0.8769, 0.3915], ["Si", 0.874, 0.6343, 0.3919], ["Si", 0.002, 0.254, 0.3452], ["Si", 0.2491, 0.9979, 0.3469], ["Si", 0.0014, 0.7526, 0.3479], ["Si", 0.2521, 0.5025, 0.3489], ["Si", 0.5017, 0.2493, 0.3469], ["Si", 0.7478, 0.0006, 0.3485], ["Si", 0.4953, 0.7466, 0.3483], ["Si", 0.7556, 0.5043, 0.3464], ["Si", 0.125, 0.125, 0.3032], ["Si", 0.375, 0.375, 0.3032], ["Si", 0.125, 0.625, 0.3032], ["Si", 0.375, 0.875, 0.3032], ["Si", 0.625, 0.125, 0.3032], ["Si", 0.875, 0.375, 0.3032], ["Si", 0.625, 0.625, 0.3032], ["Si", 0.875, 0.875, 0.3032], ["Si", 0.0, 0.0, 0.2599], ["Si", 0.25, 0.25, 0.2599], ["Si", 0.0, 0.5, 0.2599], ["Si", 0.25, 0.75, 0.2599], ["Si", 0.5, 0.0, 0.2599], ["Si", 0.75, 0.25, 0.2599], ["Si", 0.5, 0.5, 0.2599], ["Si", 0.75, 0.75, 0.2599], ["Si", 0.125, 0.375, 0.2166], ["Si", 0.375, 0.125, 0.2166], ["Si", 0.125, 0.875, 0.2166], ["Si", 0.375, 0.625, 0.2166], ["Si", 0.625, 0.375, 0.2166], ["Si", 0.875, 0.125, 0.2166], ["Si", 0.625, 0.875, 0.2166], ["Si", 0.875, 0.625, 0.2166], ["Si", 0.0, 0.25, 0.1733], ["Si", 0.25, 0.0, 0.1733], ["Si", 0.0, 0.75, 0.1733], ["Si", 0.25, 0.5, 0.1733], ["Si", 0.5, 0.25, 0.1733], ["Si", 0.75, 0.0, 0.1733], ["Si", 0.5, 0.75, 0.1733], ["Si", 0.75, 0.5, 0.1733], ["Si", 0.125, 0.125, 0.13], ["Si", 0.375, 0.375, 0.13], ["Si", 0.125, 0.625, 0.13], ["Si", 0.375, 0.875, 0.13], ["Si", 0.625, 0.125, 0.13], ["Si", 0.875, 0.375, 0.13], ["Si", 0.625, 0.625, 0.13], ["Si", 0.875, 0.875, 0.13], ["Si", 0.0064, 0.9983, 0.0844], ["Si", 0.2504, 0.2464, 0.0862], ["Si", 0.0023, 0.5002, 0.0869], ["Si", 0.2503, 0.7486, 0.0852], ["Si", 0.5033, 0.0014, 0.0849], ["Si", 0.7528, 0.2436, 0.0863], ["Si", 0.5049, 0.4978, 0.0863], ["Si", 0.7438, 0.7571, 0.0862], ["Si", 0.1327, 0.3775, 0.0436], ["Si", 0.3744, 0.1223, 0.0414], ["Si", 0.1271, 0.8688, 0.0383], ["Si", 0.3842, 0.6272, 0.0434], ["Si", 0.6251, 0.3639, 0.0432], ["Si", 0.8843, 0.1281, 0.0411], ["Si", 0.6336, 0.8889, 0.0382], ["Si", 0.8704, 0.6278, 0.0469], ["Si", 0.9858, 0.2811, 0.9992], ["Si", 0.279, 0.9748, 0.9969], ["Si", 0.9719, 0.7576, 0.9993], ["Si", 0.2783, 0.4845, 0.0013], ["Si", 0.476, 0.2671, 0.998], ["Si", 0.7898, 0.9917, 0.9923], ["Si", 0.4886, 0.772, 0.9999], ["Si", 0.7703, 0.4786, 0.0062], ["Si", 0.3568, 0.5043, 0.6639], ["Si", 0.966, 0.3545, 0.5947], ["Ho", 0.7989, 0.6927, 0.7448], ["O", 0.2666, 0.2391, 0.7449], ["Si", 0.3143, 0.2283, 0.6963], ["O", 0.6213, 0.2502, 0.5531], ["O", 0.518, 0.1673, 0.6256], ["O", 0.8947, 0.3184, 0.761], ["O", 0.7087, 0.7426, 0.6793], ["O", 0.66, 0.3339, 0.8997], ["O", 0.0193, 0.253, 0.9498], ["O", 0.1874, 0.6125, 0.7731], ["Si", 0.5081, 0.0709, 0.6645], ["Ho", 0.9327, 0.1307, 0.9042], ["Ho", 0.6835, 0.8023, 0.5404], ["Ho", 0.5362, 0.6084, 0.8265], ["Si", 0.7173, 0.4682, 0.9112], ["O", 0.208, 0.7172, 0.484], ["O", 0.0314, 0.6972, 0.5464], ["O", 0.03, 0.9511, 0.9219], ["Si", 0.0012, 0.9151, 0.7878], ["O", 0.6261, 0.576, 0.8904], ["Si", 0.8, 0.6558, 0.6514], ["O", 0.7075, 0.4856, 0.8101], ["Si", 0.5133, 0.8443, 0.7739], ["O", 0.176, 0.3943, 0.8812], ["O", 0.4405, 0.1418, 0.7037], ["O", 0.8738, 0.7204, 0.6095], ["Ho", 0.4579, 0.1755, 0.7912], ["O", 0.9463, 0.3015, 0.6418], ["O", 0.2446, 0.0315, 0.9499], ["O", 0.5952, 0.7129, 0.5999], ["O", 0.7086, 0.5121, 0.9602], ["O", 0.7469, 0.226, 0.4799], ["Ho", 0.0555, 0.5037, 0.924], ["Si", 0.0707, 0.5178, 0.7641], ["O", 0.6337, 0.6165, 0.4468], ["O", 0.1297, 0.1296, 0.4444], ["O", 0.8342, 0.1409, 0.7025], ["O", 0.3286, 0.3189, 0.8206], ["O", 0.8005, 0.603, 0.5396], ["O", 0.9528, 0.9993, 0.4761], ["O", 0.4251, 0.369, 0.8938], ["Si", 0.5957, 0.5634, 0.6053], ["O", 0.4875, 0.5516, 0.6433], ["O", 0.9391, 0.5759, 0.776], ["O", 0.7424, 0.7803, 0.9085], ["O", 0.8297, 0.9326, 0.5557], ["O", 0.038, 0.0839, 0.5648], ["Si", 0.7854, 0.0662, 0.661], ["O", 0.9113, 0.2178, 0.8399], ["O", 0.3001, 0.7673, 0.659], ["O", 0.2158, 0.5406, 0.96], ["O", 0.0904, 0.4608, 0.7175], ["Ho", 0.5106, 0.7662, 0.6622], ["Si", 0.2683, 0.9097, 0.6538], ["O", 0.114, 0.3357, 0.5831], ["O", 0.5147, 0.2115, 0.951], ["O", 0.3432, 0.5855, 0.7067], ["O", 0.2081, 0.5347, 0.5426], ["O", 0.0267, 0.0627, 0.7687], ["O", 0.1361, 0.1129, 0.8791], ["O", 0.0407, 0.5432, 0.4799], ["O", 0.6434, 0.01, 0.6738], ["O", 0.1021, 0.4078, 0.7983], ["Si", 0.3117, 0.409, 0.8631], ["O", 0.4867, 0.8464, 0.5271], ["O", 0.3421, 0.5483, 0.8439], ["O", 0.8718, 0.3956, 0.4499], ["O", 0.6234, 0.7432, 0.7792], ["O", 0.1968, 0.943, 0.6984], ["Si", 0.126, 0.6233, 0.5119], ["Si", 0.6233, 0.1475, 0.5887], ["O", 0.5197, 0.7764, 0.8735], ["O", 0.9944, 0.6865, 0.9545], ["O", 0.9082, 0.9817, 0.6517], ["Ho", 0.0447, 0.0809, 0.6965], ["O", 0.9665, 0.5059, 0.5947], ["Si", 0.915, 0.6239, 0.5701], ["O", 0.4153, 0.9619, 0.6483], ["O", 0.515, 0.1521, 0.8668], ["O", 0.8735, 0.8669, 0.9873], ["O", 0.539, 0.4225, 0.4793], ["Ho", 0.1526, 0.1941, 0.8166], ["O", 0.6454, 0.2638, 0.7747], ["O", 0.5444, 0.9774, 0.7948], ["O", 0.3931, 0.7814, 0.7992], ["O", 0.2444, 0.8864, 0.8817], ["O", 0.5425, 0.7153, 0.9555], ["O", 0.2899, 0.2923, 0.4729], ["O", 0.2565, 0.5015, 0.6256], ["Ho", 0.2634, 0.7708, 0.7347], ["O", 0.3681, 0.0817, 0.545], ["O", 0.0516, 0.6462, 0.8707], ["Ho", 0.9311, 0.7948, 0.8959], ["Si", 0.6476, 0.415, 0.7684], ["O", 0.3797, 0.3786, 0.9886], ["Ho", 0.8247, 0.1519, 0.7786], ["O", 0.2163, 0.1763, 0.6624], ["Ho", 0.3065, 0.4427, 0.7605], ["O", 0.1876, 0.9538, 0.6143], ["O", 0.7107, 0.473, 0.7265], ["Ho", 0.4399, 0.2785, 0.5147], ["O", 0.8567, 0.4689, 0.8937], ["Ho", 0.8935, 0.4059, 0.699], ["Ho", 0.9021, 0.419, 0.8254], ["O", 0.5775, 0.4845, 0.5643], ["Si", 0.4771, 0.9903, 0.5292], ["O", 0.9026, 0.8637, 0.753], ["Ho", 0.2086, 0.7158, 0.8394], ["O", 0.3646, 0.8792, 0.448], ["O", 0.3836, 0.8716, 0.9849], ["O", 0.333, 0.3314, 0.57], ["O", 0.7267, 0.5368, 0.631], ["O", 0.5953, 0.0188, 0.563], ["Si", 0.5268, 0.2617, 0.9022], ["O", 0.897, 0.6098, 0.686], ["O", 0.313, 0.0665, 0.8146], ["Si", 0.2307, 0.4336, 0.5799], ["O", 0.5065, 0.0524, 0.4811], ["O", 0.8918, 0.3995, 0.9911], ["O", 0.8795, 0.3108, 0.5559], ["Si", 0.1666, 0.9922, 0.9075], ["Ho", 0.2142, 0.145, 0.5852], ["Ho", 0.7227, 0.411, 0.5222], ["O", 0.9431, 0.9225, 0.8352], ["O", 0.7515, 0.1347, 0.6157], ["O", 0.1319, 0.8422, 0.7867], ["Ho", 0.8723, 0.107, 0.525], ["O", 0.5024, 0.4583, 0.7735], ["O", 0.4621, 0.8463, 0.7253], ["O", 0.7537, 0.8042, 0.4771], ["Si", 0.6105, 0.7216, 0.9101], ["Ho", 0.4258, 0.9598, 0.8582], ["O", 0.7857, 0.059, 0.9466], ["O", 0.3668, 0.3651, 0.6846], ["Ho", 0.991, 0.905, 0.5902]]}, "structure_after_r2scan": {"lattice_angstrom": [[10.88, 0.0, 0.0], [0.0, 10.88, 0.0], [0.0, 0.0, 31.392]], "sites_fractional": [["Si", 0.0207, 0.0291, 0.4331], ["Si", 0.2266, 0.235, 0.4299], ["Si", 0.9777, 0.491, 0.4333], ["Si", 0.2642, 0.7685, 0.4377], ["Si", 0.4632, 0.9838, 0.4345], ["Si", 0.7821, 0.2748, 0.4326], ["Si", 0.5374, 0.5034, 0.4361], ["Si", 0.7203, 0.7333, 0.4344], ["Si", 0.1184, 0.3798, 0.3902], ["Si", 0.3704, 0.1272, 0.3888], ["Si", 0.1226, 0.8734, 0.3932], ["Si", 0.3773, 0.6179, 0.3979], ["Si", 0.6333, 0.3717, 0.3885], ["Si", 0.8803, 0.1289, 0.389], ["Si", 0.6143, 0.8766, 0.3927], ["Si", 0.8712, 0.6341, 0.3916], ["Si", 0.0005, 0.253, 0.3451], ["Si", 0.2474, 0.9963, 0.3468], ["Si", 0.0003, 0.7517, 0.3475], ["Si", 0.2516, 0.5027, 0.349], ["Si", 0.5013, 0.2493, 0.3466], ["Si", 0.7468, 0.9999, 0.3486], ["Si", 0.495, 0.7466, 0.3486], ["Si", 0.754, 0.5027, 0.3462], ["Si", 0.125, 0.125, 0.3032], ["Si", 0.375, 0.375, 0.3032], ["Si", 0.125, 0.625, 0.3032], ["Si", 0.375, 0.875, 0.3032], ["Si", 0.625, 0.125, 0.3032], ["Si", 0.875, 0.375, 0.3032], ["Si", 0.625, 0.625, 0.3032], ["Si", 0.875, 0.875, 0.3032], ["Si", 0.0, 0.0, 0.2599], ["Si", 0.25, 0.25, 0.2599], ["Si", 0.0, 0.5, 0.2599], ["Si", 0.25, 0.75, 0.2599], ["Si", 0.5, 0.0, 0.2599], ["Si", 0.75, 0.25, 0.2599], ["Si", 0.5, 0.5, 0.2599], ["Si", 0.75, 0.75, 0.2599], ["Si", 0.125, 0.375, 0.2166], ["Si", 0.375, 0.125, 0.2166], ["Si", 0.125, 0.875, 0.2166], ["Si", 0.375, 0.625, 0.2166], ["Si", 0.625, 0.375, 0.2166], ["Si", 0.875, 0.125, 0.2166], ["Si", 0.625, 0.875, 0.2166], ["Si", 0.875, 0.625, 0.2166], ["Si", 0.0, 0.25, 0.1733], ["Si", 0.25, 0.0, 0.1733], ["Si", 0.0, 0.75, 0.1733], ["Si", 0.25, 0.5, 0.1733], ["Si", 0.5, 0.25, 0.1733], ["Si", 0.75, 0.0, 0.1733], ["Si", 0.5, 0.75, 0.1733], ["Si", 0.75, 0.5, 0.1733], ["Si", 0.125, 0.125, 0.13], ["Si", 0.375, 0.375, 0.13], ["Si", 0.125, 0.625, 0.13], ["Si", 0.375, 0.875, 0.13], ["Si", 0.625, 0.125, 0.13], ["Si", 0.875, 0.375, 0.13], ["Si", 0.625, 0.625, 0.13], ["Si", 0.875, 0.875, 0.13], ["Si", 0.0059, 0.9976, 0.0845], ["Si", 0.2493, 0.2471, 0.0863], ["Si", 0.0008, 0.5002, 0.0869], ["Si", 0.2506, 0.7481, 0.0851], ["Si", 0.5018, 0.0016, 0.085], ["Si", 0.7523, 0.2435, 0.0864], ["Si", 0.5041, 0.4976, 0.0861], ["Si", 0.7434, 0.7573, 0.0864], ["Si", 0.1303, 0.3773, 0.0436], ["Si", 0.3702, 0.1205, 0.0412], ["Si", 0.124, 0.8658, 0.038], ["Si", 0.3831, 0.626, 0.0426], ["Si", 0.6223, 0.3613, 0.043], ["Si", 0.8825, 0.1266, 0.0413], ["Si", 0.6316, 0.8884, 0.0385], ["Si", 0.8663, 0.6255, 0.0467], ["Si", 0.9835, 0.2797, 1.0], ["Si", 0.2758, 0.9708, 0.9968], ["Si", 0.9669, 0.7552, 0.9995], ["Si", 0.2744, 0.4838, 0.0012], ["Si", 0.4707, 0.266, 0.9984], ["Si", 0.7865, 0.9901, 0.9933], ["Si", 0.4882, 0.772, 0.0001], ["Si", 0.7671, 0.4755, 0.006], ["Si", 0.3539, 0.4971, 0.6624], ["Si", 0.9618, 0.3522, 0.5943], ["Ho", 0.7894, 0.6834, 0.7453], ["O", 0.2727, 0.2422, 0.7449], ["Si", 0.3127, 0.2256, 0.6956], ["O", 0.6184, 0.2459, 0.5522], ["O", 0.5141, 0.1657, 0.6252], ["O", 0.8813, 0.3138, 0.7615], ["O", 0.7069, 0.7409, 0.6795], ["O", 0.6494, 0.3309, 0.8986], ["O", 0.0141, 0.2492, 0.9502], ["O", 0.1723, 0.604, 0.7719], ["Si", 0.5036, 0.0684, 0.6636], ["Ho", 0.9271, 0.1284, 0.9062], ["Ho", 0.6823, 0.8002, 0.5393], ["Ho", 0.5252, 0.5979, 0.8268], ["Si", 0.7089, 0.4643, 0.9106], ["O", 0.2049, 0.7178, 0.4841], ["O", 0.0276, 0.6952, 0.546], ["O", 0.0215, 0.9469, 0.9218], ["Si", 0.9969, 0.9038, 0.7864], ["O", 0.618, 0.5731, 0.89], ["Si", 0.7986, 0.6535, 0.6519], ["O", 0.6967, 0.473, 0.8115], ["Si", 0.5028, 0.83, 0.7741], ["O", 0.1645, 0.3899, 0.8823], ["O", 0.4377, 0.136, 0.7037], ["O", 0.8743, 0.7173, 0.6104], ["Ho", 0.4438, 0.1693, 0.791], ["O", 0.9369, 0.3, 0.6411], ["O", 0.2398, 0.023, 0.9489], ["O", 0.5959, 0.7104, 0.5993], ["O", 0.7032, 0.506, 0.9598], ["O", 0.7448, 0.2262, 0.4801], ["Ho", 0.0482, 0.5014, 0.9252], ["Si", 0.0568, 0.5078, 0.764], ["O", 0.6344, 0.6135, 0.4496], ["O", 0.1292, 0.1289, 0.4449], ["O", 0.8297, 0.1328, 0.7021], ["O", 0.3136, 0.3063, 0.8221], ["O", 0.7953, 0.6011, 0.5407], ["O", 0.9531, 0.0027, 0.4774], ["O", 0.4158, 0.3676, 0.8932], ["Si", 0.5934, 0.5614, 0.6064], ["O", 0.4854, 0.556, 0.6452], ["O", 0.9269, 0.5676, 0.7776], ["O", 0.7348, 0.7798, 0.9032], ["O", 0.8234, 0.9335, 0.5557], ["O", 0.0332, 0.0828, 0.5651], ["Si", 0.7815, 0.0606, 0.6599], ["O", 0.907, 0.2082, 0.8393], ["O", 0.3044, 0.76, 0.6576], ["O", 0.2099, 0.5375, 0.9595], ["O", 0.0716, 0.4474, 0.718], ["Ho", 0.513, 0.7723, 0.6597], ["Si", 0.2638, 0.9007, 0.6527], ["O", 0.1107, 0.3308, 0.5838], ["O", 0.5063, 0.2095, 0.9509], ["O", 0.3243, 0.5673, 0.7065], ["O", 0.2017, 0.5297, 0.5409], ["O", 0.0193, 0.0531, 0.7679], ["O", 0.1282, 0.1079, 0.8796], ["O", 0.0357, 0.5437, 0.4789], ["O", 0.6379, 0.0029, 0.6719], ["O", 0.0907, 0.3991, 0.7987], ["Si", 0.2989, 0.4013, 0.8632], ["O", 0.4883, 0.8419, 0.5257], ["O", 0.3277, 0.5369, 0.84], ["O", 0.868, 0.3959, 0.4501], ["O", 0.6156, 0.7322, 0.7809], ["O", 0.1885, 0.927, 0.6971], ["Si", 0.1217, 0.6221, 0.5107], ["Si", 0.6187, 0.1448, 0.588], ["O", 0.5056, 0.7698, 0.8726], ["O", 0.9873, 0.6833, 0.9544], ["O", 0.9041, 0.976, 0.6503], ["Ho", 0.0406, 0.0661, 0.696], ["O", 0.9646, 0.5036, 0.5944], ["Si", 0.9123, 0.6215, 0.5701], ["O", 0.4087, 0.9602, 0.6482], ["O", 0.5004, 0.1482, 0.867], ["O", 0.8694, 0.8646, 0.9869], ["O", 0.5352, 0.4193, 0.4801], ["Ho", 0.1402, 0.1845, 0.8175], ["O", 0.6365, 0.2521, 0.7749], ["O", 0.5254, 0.9645, 0.7954], ["O", 0.3827, 0.7598, 0.7967], ["O", 0.2342, 0.8806, 0.8798], ["O", 0.5455, 0.7185, 0.9554], ["O", 0.2879, 0.292, 0.4719], ["O", 0.2598, 0.4972, 0.6222], ["Ho", 0.2593, 0.7549, 0.7322], ["O", 0.36, 0.0718, 0.5457], ["O", 0.0469, 0.6409, 0.8713], ["Ho", 0.9263, 0.7887, 0.896], ["Si", 0.6386, 0.404, 0.7692], ["O", 0.3763, 0.3782, 0.9881], ["Ho", 0.8187, 0.1469, 0.7777], ["O", 0.2094, 0.1659, 0.6649], ["Ho", 0.2965, 0.4396, 0.7647], ["O", 0.1822, 0.9478, 0.6138], ["O", 0.7017, 0.4659, 0.7279], ["Ho", 0.4371, 0.2674, 0.5115], ["O", 0.8483, 0.4642, 0.893], ["Ho", 0.8817, 0.3991, 0.6987], ["Ho", 0.8922, 0.4097, 0.826], ["O", 0.5756, 0.4783, 0.5665], ["Si", 0.4716, 0.9852, 0.529], ["O", 0.8942, 0.8525, 0.7531], ["Ho", 0.1968, 0.711, 0.8368], ["O", 0.3586, 0.8821, 0.4492], ["O", 0.3823, 0.8699, 0.9844], ["O", 0.3271, 0.3224, 0.5663], ["O", 0.7242, 0.5348, 0.6322], ["O", 0.5878, 0.015, 0.5637], ["Si", 0.5162, 0.2587, 0.9021], ["O", 0.8911, 0.6037, 0.6876], ["O", 0.3004, 0.0588, 0.8144], ["Si", 0.2283, 0.4274, 0.5774], ["O", 0.4998, 0.0536, 0.4817], ["O", 0.8906, 0.3992, 0.9905], ["O", 0.8754, 0.31, 0.5552], ["Si", 0.1586, 0.9853, 0.9072], ["Ho", 0.2095, 0.1404, 0.5852], ["Ho", 0.7159, 0.4093, 0.5219], ["O", 0.9483, 0.9047, 0.8349], ["O", 0.7466, 0.1314, 0.6153], ["O", 0.1284, 0.8328, 0.783], ["Ho", 0.8677, 0.1077, 0.5245], ["O", 0.4925, 0.446, 0.7745], ["O", 0.4582, 0.8312, 0.7247], ["O", 0.7557, 0.8012, 0.4776], ["Si", 0.6033, 0.7207, 0.9084], ["Ho", 0.4157, 0.9568, 0.8583], ["O", 0.7814, 0.0565, 0.9471], ["O", 0.3688, 0.3534, 0.6777], ["Ho", 0.9862, 0.9036, 0.5883]]}, "definitions": "The barrier for holes is the channel's valence edge less the insulator's, and that for electrons is the insulator's conduction edge less the channel's. By our own rule, the glass's valence edge passes over one filled level for every 20 anions, which in oxides usually puts it 0.2 to 0.7 eV under the highest, and with nitrogen can put it further. Its conduction edge passes over up to as many empty levels that are spread over fewer than ten atoms.", "run_times": ["r²SCAN and HSE06 on the channel's crystal in our DFT code (8 atoms): 26 s on 16 vCPUs (Intel Xeon).", "melt, quench and vibrations of the glass with PET-MAD, 6 runs (110 atoms): 1,459 to 1,512 s each on 4 vCPUs (AMD EPYC).", "r²SCAN relaxation of the glass in our DFT code, 6 runs (110 atoms): 157 to 407 s each on 16 vCPUs (AMD EPYC, Intel Xeon).", "levels of the glass in our DFT code, once with HSE06 and twice with dielectric-dependent PBE0, 6 runs (110 atoms): 217 to 561 s each on 16 vCPUs (AMD EPYC, Intel Xeon).", "melt and quench of the insulator on the channel with PET-MAD, 10 runs (225 atoms): 557 to 1,465 s each on 16 vCPUs (AMD EPYC, Intel Xeon).", "r²SCAN relaxation of the stack in our DFT code, 10 runs (225 atoms): 136 to 339 s each on 16 vCPUs (AMD EPYC, Intel Xeon)."]}